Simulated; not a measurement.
{"formula": "Ag2GaAl", "space_group": "C2/c", "property": "relaxed structure and formation energy", "method": {"name": "r²SCAN", "program": "dft", "known_error": "On alloys and other crystals with few anions or none in our tests, it missed measured formation enthalpies by 0.05 eV per atom and volumes by 1.5% on average. Its competing phases and elements may have used any of our builds. Put on one zero, their energies agreed within 0.13 meV per atom in nine of ten, but about one magnetic run in fifty ended in another state."}, "notes": ["A learned potential took the relaxation's first steps, and DFT finished it. No distortion of lower symmetry was looked for, except any that an order of spins or orbitals brings, so the crystal may be unstable against one.", "The hull is built from a list of measured and predicted phases of these elements, in the same method. Most of those were relaxed by a learned potential and then loosely by DFT, which in a few left the potential's cell as it was.", "In our tests the cohesive energies of 22 transition metals missed by 0.4 eV per atom on average, and a compound carries its elements' errors in proportion.", "The states at the Fermi level are averaged over about 0.1 eV.", "The formation energy is relative to fcc Ag, α-Ga and fcc Al."], "structure": {"cell": {"a": 5.756, "b": 9.53, "c": 5.629, "beta": 120.43}, "sites": [["Ag", "8f", 0.2464, 0.0505, 0.241], ["Ga", "4e", 0, 0.2986, 0.25], ["Al", "4e", 0, 0.7967, 0.25]], "relaxed_in": "r²SCAN", "before_relaxation": {"source": "a calculated one from the Alexandria database", "space_group": "C2/c", "cell": {"a": 5.959, "b": 9.701, "c": 5.61, "beta": 121.94}, "sites": [["Ag", "8f", 0.247, 0.0522, 0.2413], ["Ga", "4e", 0, 0.2988, 0.25], ["Al", "4e", 0, 0.7971, 0.25]]}}, "values": {"formation_energy_eV_per_atom": -0.005, "energy_above_hull_meV_per_atom": 38, "cohesive_energy_eV_per_atom": 3.05, "band_gap_eV": 0.0, "states_at_fermi_level_per_eV_per_atom": 0.26, "unenhanced_sommerfeld_coefficient_mJ_per_K2_per_mol_of_atoms": 0.62, "density_g_per_cm3": 7.79, "volume_Å3_per_atom": 16.64, "magnetic_order": "none", "dimensions_of_bonding": 3, "is_polar": false, "nearest_neighbours_Å": {"Ag–Al": 2.75, "Ag–Ga": 2.77}, "neighbours": {"Ag": "3 Al (1 at 2.75, 1 at 2.79 and 1 at 2.82 Å), 3 Ga (1 at 2.77, 1 at 2.80 and 1 at 2.86 Å) and 6 Ag at 2.87 to 3.05 Å [anticuboctahedron]", "Ga": "6 Ag (2 at 2.77, 2 at 2.80 and 2 at 2.86 Å), 4 Al (2 at 2.88 and 2 at 2.96 Å) and 2 Ga at 2.98 Å [anticuboctahedron]", "Al": "6 Ag (2 at 2.75, 2 at 2.79 and 2 at 2.82 Å), 4 Ga (2 at 2.88 and 2 at 2.96 Å) and 2 Al at 2.97 Å [anticuboctahedron]"}, "lowest_mixture_of_other_formulas": [{"formula": "Ag3Al", "space_group": "R3", "share_of_atoms": 0.5, "formation_energy_eV_per_atom": -0.064, "structure_is_from": "the Materials Project"}, {"formula": "AgAl", "space_group": "Pmmn", "share_of_atoms": 0.25, "formation_energy_eV_per_atom": -0.043, "structure_is_from": "Alexandria"}, {"formula": "Ga", "share_of_atoms": 0.25}], "energy_above_that_mixture_meV_per_atom": 38}, "notes_on_the_results": {"notes": ["Another structure of this formula, one from Alexandria in space group Pmm2, is level with the crystal, and has nearly the same volume.", "No lower state came from starting with parallel spins."]}, "run_times": {"relaxation_and_ground_state": ["The learned potential PET-MAD, first guess at the structure, which DFT may not use (8 atoms): 11 s on 4 vCPUs (AMD EPYC).", "r²SCAN single point, 4 runs (8 atoms): from 10 s (240 k-points, light settings) to 19 s (240 k-points, spin-polarised, light settings) on 4 vCPUs (AMD EPYC), summing to 60 s.", "r²SCAN single point (8 atoms, 9×9×9 k-mesh): 9 s on 16 vCPUs (AMD EPYC).", "r²SCAN relaxation, 2 runs (8 atoms): 11 s (288 k-points, 6 steps) and 32 s (9×9×9 k-mesh, 10 steps) on 16 vCPUs (AMD EPYC).", "r²SCAN single point with band energies (8 atoms, 7×7×7 k-mesh, bands at 438 k-points): 11 s on 16 vCPUs (AMD EPYC).", "Together these used 22 vCPU-minutes."]}}